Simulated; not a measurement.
{"formula": "Pb2TmSbO6", "space_group": "C2/m", "property": "phonon spectrum", "method": {"name": "harmonic phonons by finite displacements in r²SCAN", "program": "Our DFT code for the forces and phonopy 4.13 for the interpolation, with our own scripts for the force constants and sums", "known_error": "In our tests of r²SCAN, 11 of 136 crystals with a measured structure had an imaginary mode, and in 7 crystals whose lowest mode was at 20i to 73i cm⁻¹, VASP's lay within 9 cm⁻¹ of it."}, "notes": ["The force constants are from frozen waves at 6 distinct wavevectors, on a superlattice that is at least 11 Å across.", "The LO–TO splitting is from Born charges and ε∞ found by perturbation theory in our DFT code with r²SCAN.", "The zone's boundary is listed only where a wave doubles the cell.", "The dispersion's lines are in the reciprocal axes of the conventional cell, and run from Γ up to the wave that doubles the primitive cell. A point with * is interpolated, which is least sure for the lowest branches, and can make a real mode imaginary. At ζ = 0 the longitudinal modes have their shift for that direction.", "A negative frequency is an imaginary one.", "Wavevectors q are in the reciprocal axes of the conventional cell.", "The vibrations are calculated without spin–orbit coupling, which can shift them with such heavy atoms.", "Our tests of these vibrations against measurement had no crystal with a partly filled 4f shell in the core.", "The remaining notes are on the crystal's structure and ground state.", "A real form can lie above another if it is made at high pressure or temperature. DFT can also misrank two forms, as r²SCAN puts rutile above anatase, and hcp Co above bcc.", "Tm is calculated as trivalent, with its 4f electrons held in the core, so their moment and levels are left out. Its PAW file is pslibrary's, regenerated with an added f projector that was set by agreement with VASP.", "Tm's empty 4f level may really lie below the conduction band, and narrow the gap.", "The gap in r²SCAN is usually too narrow, unless a real 4f level lies inside it.", "With spin–orbit coupling a gap in r²SCAN is usually too narrow, so it needn't be nearer the real one than the gap without.", "The ground state's values with spin–orbit coupling are our DFT code's without it, plus the changes that VASP finds in r²SCAN, since our DFT code can't add it with our PAW files that hold 4f electrons in the core."], "caution": "Some of these results are doubtful; see the notes after them.", "values": {"has_imaginary_modes": true, "most_imaginary_frequency_cm-1": -65, "most_imaginary_at": "q = (1, 0, 1/2)", "highest_frequency_cm-1": 751, "optical_frequencies_at_gamma_cm-1": [-40, 41, 64, 65, 72, 81, 101, 137, 165, 172, 174, 219, 222, 258, 291, 294, 306, 311, 317, 325, 350, 572, 574, 598, 614, 619, 751], "frequencies_at_zone_boundary_cm-1": {"q = (1, 0, 1/2)": [-65, 41, 53, 54, 60, 64, 67, 133, 144, 146, 152, 158, 164, 192, 195, 218, 269, 270, 307, 316, 326, 330, 419, 428, 542, 553, 618, 629, 719, 734], "q = (1, 0, 0)": [-41, -10, 14, 51, 52, 58, 95, 100, 101, 123, 164, 182, 183, 197, 216, 237, 250, 287, 316, 320, 335, 338, 422, 439, 573, 597, 604, 623, 686, 732], "q = (0, 0, 1/2)": [-32, 26, 51, 55, 56, 69, 91, 108, 122, 144, 162, 166, 168, 185, 189, 221, 265, 272, 299, 313, 313, 318, 420, 435, 541, 547, 619, 639, 724, 726], "q = (1/2, 1/2, 1/2)": [41, 42, 50, 53, 60, 87, 90, 97, 121, 123, 160, 175, 188, 200, 204, 222, 252, 272, 310, 318, 326, 332, 418, 439, 577, 599, 607, 619, 681, 735], "q = (1/2, 1/2, 0)": [44, 49, 51, 55, 57, 67, 87, 122, 133, 152, 153, 166, 180, 192, 206, 245, 259, 282, 309, 311, 322, 342, 405, 411, 542, 558, 623, 633, 718, 730]}, "dispersion_cm-1": {"(ζ, 0, 0)": {"ζ = 0": [-40, 0, 0, 0, 41, 65, 65, 72, 101, 110, 137, 165, 173, 219, 222, 233, 258, 291, 296, 307, 317, 325, 350, 425, 572, 574, 598, 616, 688, 751], "ζ = 1/2*": [-34, 18, 40, 48, 60, 63, 80, 81, 85, 137, 146, 171, 178, 199, 216, 236, 265, 270, 296, 316, 325, 344, 383, 430, 572, 577, 597, 615, 698, 744], "ζ = 1": [-41, -10, 14, 51, 52, 58, 95, 100, 101, 123, 164, 182, 183, 197, 216, 237, 250, 287, 316, 320, 335, 338, 422, 439, 573, 597, 604, 623, 686, 732]}, "(0, ζ, 0)": {"ζ = 0": [0, 0, 0, 41, 64, 65, 72, 81, 101, 105, 137, 172, 174, 217, 219, 234, 258, 294, 305, 311, 317, 325, 350, 410, 572, 574, 614, 619, 670, 751], "ζ = 1/2*": [35, 46, 53, 56, 64, 76, 90, 108, 141, 144, 159, 175, 186, 189, 198, 250, 259, 279, 307, 315, 321, 350, 392, 423, 556, 572, 607, 635, 704, 733], "ζ = 1": [-41, -10, 14, 51, 52, 58, 95, 100, 101, 123, 164, 182, 183, 197, 216, 237, 250, 287, 316, 320, 335, 338, 422, 439, 573, 597, 604, 623, 686, 732]}, "(0, 0, ζ)": {"ζ = 0": [-40, 0, 0, 0, 41, 65, 72, 74, 101, 115, 137, 165, 173, 219, 222, 230, 258, 291, 294, 306, 317, 325, 350, 432, 572, 574, 598, 619, 685, 751], "ζ = 1/4*": [-35, 12, 36, 60, 64, 64, 74, 88, 120, 120, 136, 171, 172, 189, 218, 225, 269, 271, 291, 307, 317, 322, 390, 438, 552, 560, 613, 630, 696, 747], "ζ = 1/2": [-32, 26, 51, 55, 56, 69, 91, 108, 122, 144, 162, 166, 168, 185, 189, 221, 265, 272, 299, 313, 313, 318, 420, 435, 541, 547, 619, 639, 724, 726]}}, "density_of_states": {"bin_width_cm-1": 40, "percent_of_modes": [4, 15, 7, 9, 11, 4, 8, 7, 6, 1, 6, 0, 0, 2, 4, 7, 0, 3, 3], "percent_imaginary": 1.2}, "mean_frequency_cm-1": null, "zero_point_energy_meV_per_atom": null, "vibrational_entropy_J_per_K_mol_atoms": null, "isochoric_heat_capacity_J_per_K_mol_atoms": null}, "structure": {"cell": {"a": 10.004, "b": 5.821, "c": 5.889, "beta": 125.11}, "sites": [["Pb", "4i", 0.2466, 0, 0.7281], ["Tm", "2a", 0, 0, 0], ["Sb", "2d", 0, 0.5, 0.5], ["O", "4i", 0.264, 0, 0.1956], ["O", "8j", 0.0431, 0.2593, 0.3083]], "relaxed_in": "r²SCAN", "starting_structure": "a calculated one from the Materials Project"}, "ground_state": {"method": "r²SCAN", "program": "our DFT code", "energy_above_hull_meV_per_atom": 24, "magnetic_order_without_4f_moments": "none"}, "notes_on_the_results": {"notes": ["There are imaginary modes at 4 of the 6 wavevectors that were calculated. The lowest calculated mode is 65i cm⁻¹ at q = (1, 0, 1/2). It has 55% of its kinetic energy on O and 44% on Pb, and moves the atoms mostly along b. O moves furthest. So the crystal would distort at 0 K, unless zero-point motion prevents it. Heat can make such a structure stable, which harmonic phonons can't show.", "The optical frequencies at Γ are without the shift of the longitudinal modes, which takes none above the highest.", "The sums over the modes don't count as values, since they need every mode to be real. With every imaginary mode, which is 1.2% of all, taken as a real one of the same size, the sums over the zone give a mean frequency of 278 cm⁻¹, a zero-point energy of 51.7 meV per atom, and at 298 K an entropy of 28.8 and a heat capacity of 20.7 J/(K·mol of atoms). The lowest gap in the spectrum runs from 440 to 541 cm⁻¹.", "The remaining notes are on the crystal's structure and ground state.", "Another structure of this formula, one from the Materials Project in space group C2/c, lies 7 meV per atom below the crystal.", "The ground state's band edges weren't searched for again with spin–orbit coupling, so its gap with that may be too wide."]}, "run_times": {"this_property": ["Our DFT code, r²SCAN single point, 23 runs (10 atoms, 128 k-points): 12 to 20 s each on 4 vCPUs (AMD EPYC), summing to 7.0 min.", "Our DFT code, r²SCAN single point, 62 runs (20 atoms, 64 k-points): 8 to 25 s each on 16 vCPUs, summing to 13 min.", "Our DFT code, r²SCAN DFPT permittivity and Born charges with their ground state (10 atoms, 5×5×5 k-mesh, 6×6×6 k-mesh for the field's response in a reduced basis, 640-point k-mesh for the sum of the electric susceptibility): 2.3 min on 16 vCPUs (AMD EPYC).", "phonopy, phonon spectrum and thermal properties from given force constants (10 atoms): 7 s on 4 vCPUs (AMD EPYC).", "phonopy, phonon density of states from given force constants (10 atoms): 3 s on 4 vCPUs (AMD EPYC).", "phonopy, phonon dispersion from given force constants (10 atoms): 2 s on 4 vCPUs (AMD EPYC).", "Together these used 4.4 vCPU-hours."]}}